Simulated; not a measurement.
{"formula": "Dy2Co(SO4)2(TeO3)2", "space_group": "P-1", "property": "band gap and magnetic moments under pressure", "method": {"name": "r²SCAN+U (U = 2.3 eV on Co), from cells of slightly less and more volume with the shape and atoms relaxed, at 0 K", "program": "our DFT code", "known_error": "In our tests of r²SCAN on nine mostly stiff crystals without moments, the gap's dE/d ln V was on average 1.0 eV from the measured one and its dE/dP 7 meV per GPa, though a soft crystal's error per GPa can be many times that, and those tests say nothing of a magnet's slopes; none of those tests used our PAW files with 4f in the core."}, "notes": ["The slopes leave out spin–orbit coupling, which can change them.", "The remaining notes are on the crystal's structure and ground state.", "Dy is calculated as trivalent, with its 4f electrons held in the core, so their moment and levels are left out. Its PAW file is pslibrary's, regenerated with an added f projector that was set by agreement with VASP.", "VASP's runs for spin–orbit coupling didn't start from the ground state's filling of the orbitals, and with a U they may have ended in others.", "In our tests on oxides, the gap in r²SCAN with a U missed measured ones by 0.5 eV on average, and was about as often too wide as too narrow.", "The ground state's values with spin–orbit coupling are our DFT code's without it, plus the changes that VASP finds in r²SCAN+U, since our DFT code can't add it with our PAW files that hold 4f electrons in the core.", "r²SCAN+U can choose the wrong magnetic order, or give one to a crystal that really has none."], "caution": "The crystal's structure or ground state is in some doubt; see the notes after the results.", "structure": {"cell": {"a": 5.258, "b": 7.797, "c": 8.08, "alpha": 64.59, "beta": 72.83, "gamma": 85.89}, "sites": [["Dy", "2i", 0.0795, 0.2512, 0.5183], ["Co", "1a", 0, 0, 0], ["Te", "2i", 0.4845, 0.7262, 0.1619], ["S", "2i", 0.2338, 0.7546, 0.7485], ["O", "2i", 0.0941, 0.5936, 0.7549], ["O", "2i", 0.1305, 0.7746, 0.929], ["O", "2i", 0.1787, 0.9251, 0.5858], ["O", "2i", 0.2494, 0.5603, 0.3967], ["O", "2i", 0.2521, 0.9221, 0.1699], ["O", "2i", 0.2759, 0.1945, 0.7484], ["O", "2i", 0.4777, 0.2703, 0.2874]], "relaxed_in": "r²SCAN+U (U = 2.3 eV on Co)", "starting_structure": "a calculated one from the Materials Project"}, "values": {"gap_slope_with_pressure_meV_per_GPa": null, "gap_slope_with_log_volume_eV": null, "least_direct_gap_slope_with_log_volume_eV": null, "log_moment_slope_with_log_volume": null, "hydrostatic_bulk_modulus_GPa": null}, "ground_state": {"method": "r²SCAN+U", "program": "our DFT code", "energy_above_hull_meV_per_atom": 0, "band_gap_eV": 3.67, "band_gap_with_spin_orbit_eV": 3.66, "magnetic_order_without_4f_moments": "ferromagnetic", "kind_of_order_is_decided_in_this_method": false}, "notes_on_the_results": {"notes": ["Under pressure the structure rearranges, with atoms moving by up to 0.13 Å, so the numbers that follow may be far off, and don't count as results. With 2% less and more volume (steps of 0.02 in ln V), and the shape and atoms relaxed, in the same magnetic order, the pressure changes by +1.02 and −0.84 GPa, which is a bulk modulus of 46.5 GPa. Each 1% of volume changes a by 0.37%, b by 0.19% and c by 0.30%, and the angles too. The r²SCAN+U gap changes by −34 meV when squeezed and by +34 meV when stretched, so dE/d ln V is 1.70 eV and dE/dP is −36.6 meV per GPa. The least direct gap changes by −41 meV when squeezed and by +36 meV when stretched, so its dE/d ln V is 1.93 eV and its dE/dP is −41.5 meV per GPa. The integral of the spin density's size, which is 0.15 μB per atom, changes by +0.02% when squeezed and by −0.02% when stretched, so d ln m/d ln V is −0.01. The net moment doesn't change.", "The remaining notes are on the crystal's structure and ground state.", "The magnetic order is undecided, since the lowest states are too close to rank with confidence."]}, "run_times": {"this_property": ["Our DFT code, r²SCAN+U relaxation in a fixed cell, 11 runs (21 atoms, 160 k-points, spin-polarised): from 2.0 min (5 steps) to 4.0 min (7 steps) on 16 vCPUs (AMD EPYC), summing to 30 min.", "Our DFT code, r²SCAN+U single point with band energies, 3 runs (21 atoms, 160 k-points, spin-polarised): from 48 s (bands at 66 k-points) to 89 s (bands at 67 k-points) on 16 vCPUs (AMD EPYC), summing to 3.3 min.", "Together these used 8.8 vCPU-hours."]}}